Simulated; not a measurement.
{"material": "amorphous Si₀.₇Ca₀.₃O₁.₇ on 4H-SiC", "family": "amorphous insulators on GaN and silicon carbide", "design": {"channel": "4H-SiC", "host": "Si", "guest": "Ca", "share": 0.3, "nitrogen": 0}, "what": "one periodic stack of amorphous Si₀.₇Ca₀.₃O₁.₇ and 4H-SiC(0001), with two interfaces", "formula": "Ca12C120H24O80Si148", "method": "Quenched from the melt with the learned potential PET-MAD, and partly relaxed in r²SCAN with the channel's inner planes held. The barriers use this stack's line-up, HSE06 edges for the channel, and dielectric-dependent PBE0 edges for the vibrating glass. The channel is two mirrored halves, whose backs are capped with hydrogen and face each other across a gap.", "check_against_measurements": {"summary": "Barriers for holes were compared with 18 photoemission values from three groups, mostly of simple oxides on GaN. A change of insulator within one group's values was 0.63 eV off, against 1.03 eV for predicting no change, but among the metal oxides alone it was hardly better than predicting no change. Barriers for electrons failed the same check (1.6 eV off, no better than no change), and oxynitrides, the interface's own dipole and the other properties are unchecked.", "properties": {"barrier for holes": {"bar": "missed, with an error in a change of 0.63 eV, where 0.5 was allowed and predicting no change gives 1.03", "least_change_taken_as_resolved": "0.65 eV"}}, "failed": {"barrier for electrons": "an error in a change of 1.63 eV, against a bar of 0.50 and 1.60 for predicting no change"}}, "known_limit": "Against 12 measured cases on GaN and SiC, ten of this method's conduction edges were within about 0.8 eV, as often high as low. MgO's was about 3 eV too low, and that of an oxide of Al and Ti 1.5 eV too high. So a change in the barrier for electrons between insulators was no better than predicting none.", "caveats": ["By our own rule, a cell is partly crystallised if its cations' strongest Bragg peak is over half a perfect crystal's. Glassy ones have 0.15 to 0.4 of it, and some lie between.", "The hybrid's gaps of these glasses can miss those of real films by about 2 eV either way. Silica's is 9.9 eV against a measured 8.9 (Afanas'ev and Stesmans, 2000), and MgO's barriers on GaN are 2.3 eV for holes and 0.1 for electrons, against a measured 1.2 and 2.8 (Supardan and colleagues, 2019)."], "against_photoemission": "This very pair wasn't compared. In the check's SiO₂ on 4H-SiC, the insulator's conduction edge over the channel's valence edge is 0.13 eV above one group's measured value, and the barrier for holes is 0.88 eV above one group's measured value. This design may miss by another amount.", "quench_ps": 13.8, "partly_crystallised": false, "strongest_bragg_peak_of_the_cations": 0.234, "barriers_ev": {"electrons": 2.588, "holes": 2.498}, "r2scan_gap_at_one_k_point_ev": 2.319, "largest_force_left_ev_angstrom": 0.475, "structure_from_learned_potential": {"lattice_angstrom": [[9.228, 5.328, 0.0], [-9.228, 5.328, 0.0], [0.0, 0.0, 47.862]], "sites_fractional": [["Si", 0.0034, 0.5053, 0.574], ["Si", 0.1628, 0.8304, 0.5717], ["Si", 0.0076, 0.007, 0.5726], ["Si", 0.1645, 0.3352, 0.5695], ["Si", 0.34, 0.6694, 0.5714], ["Si", 0.3321, 0.1608, 0.5714], ["Si", 0.4903, 0.4914, 0.5724], ["Si", 0.6687, 0.8308, 0.5731], ["Si", 0.5, 0.9989, 0.5706], ["Si", 0.6648, 0.327, 0.5733], ["Si", 0.8281, 0.6663, 0.5732], ["Si", 0.8269, 0.1646, 0.5732], ["C", 0.1695, 0.6669, 0.5595], ["C", 0.3303, 0.995, 0.5587], ["C", 0.1699, 0.1694, 0.5582], ["C", 0.3326, 0.5008, 0.558], ["C", 0.5049, 0.8344, 0.559], ["C", 0.4994, 0.3298, 0.5601], ["C", 0.6604, 0.6607, 0.5599], ["C", 0.8358, 0.0007, 0.5609], ["C", 0.6655, 0.1657, 0.5578], ["C", 0.8328, 0.5, 0.5614], ["C", 0.9969, 0.8335, 0.5598], ["C", 0.9949, 0.3337, 0.5603], ["Si", 0.1671, 0.6665, 0.5199], ["Si", 0.3326, 0.999, 0.5195], ["Si", 0.1672, 0.1668, 0.5193], ["Si", 0.3337, 0.5005, 0.5192], ["Si", 0.5013, 0.8335, 0.5197], ["Si", 0.5001, 0.3328, 0.5201], ["Si", 0.6653, 0.6654, 0.5201], ["Si", 0.8337, 0.0002, 0.5205], ["Si", 0.6668, 0.1668, 0.5194], ["Si", 0.8332, 0.4998, 0.5207], ["Si", 0.9991, 0.8334, 0.5201], ["Si", 0.9982, 0.3336, 0.5202], ["C", 0.1667, 0.5, 0.5069], ["C", 0.3333, 0.8333, 0.5069], ["C", 0.1667, 1.0, 0.5069], ["C", 0.3333, 0.3333, 0.5069], ["C", 0.5, 0.6667, 0.5069], ["C", 0.5, 0.1667, 0.5069], ["C", 0.6667, 0.5, 0.5069], ["C", 0.8333, 0.8333, 0.5069], ["C", 0.6667, 1.0, 0.5069], ["C", 0.8333, 0.3333, 0.5069], ["C", 0.0, 0.6667, 0.5069], ["C", 0.0, 0.1667, 0.5069], ["Si", 0.1667, 0.5, 0.4674], ["Si", 0.3333, 0.8333, 0.4674], ["Si", 0.1667, 1.0, 0.4674], ["Si", 0.3333, 0.3333, 0.4674], ["Si", 0.5, 0.6667, 0.4674], ["Si", 0.5, 0.1667, 0.4674], ["Si", 0.6667, 0.5, 0.4674], ["Si", 0.8333, 0.8333, 0.4674], ["Si", 0.6667, 1.0, 0.4674], ["Si", 0.8333, 0.3333, 0.4674], ["Si", 0.0, 0.6667, 0.4674], ["Si", 0.0, 0.1667, 0.4674], ["C", 0.1667, 0.6667, 0.4542], ["C", 0.3333, 0.0, 0.4542], ["C", 0.1667, 0.1667, 0.4542], ["C", 0.3333, 0.5, 0.4542], ["C", 0.5, 0.8333, 0.4542], ["C", 0.5, 0.3333, 0.4542], ["C", 0.6667, 0.6667, 0.4542], ["C", 0.8333, 0.0, 0.4542], ["C", 0.6667, 0.1667, 0.4542], ["C", 0.8333, 0.5, 0.4542], ["C", 0.0, 0.8333, 0.4542], ["C", 0.0, 0.3333, 0.4542], ["Si", 0.1667, 0.6667, 0.4147], ["Si", 0.3333, 0.0, 0.4147], ["Si", 0.1667, 0.1667, 0.4147], ["Si", 0.3333, 0.5, 0.4147], ["Si", 0.5, 0.8333, 0.4147], ["Si", 0.5, 0.3333, 0.4147], ["Si", 0.6667, 0.6667, 0.4147], ["Si", 0.8333, 0.0, 0.4147], ["Si", 0.6667, 0.1667, 0.4147], ["Si", 0.8333, 0.5, 0.4147], ["Si", 0.0, 0.8333, 0.4147], ["Si", 0.0, 0.3333, 0.4147], ["C", 1.0, 0.5, 0.4017], ["C", 0.1667, 0.8333, 0.4017], ["C", 0.0, 0.0, 0.4017], ["C", 0.1667, 0.3333, 0.4017], ["C", 0.3333, 0.6667, 0.4017], ["C", 0.3333, 0.1667, 0.4017], ["C", 0.5, 0.5, 0.4017], ["C", 0.6667, 0.8333, 0.4017], ["C", 0.5, 1.0, 0.4017], ["C", 0.6667, 0.3333, 0.4017], ["C", 0.8333, 0.6667, 0.4017], ["C", 0.8333, 0.1667, 0.4017], ["Si", 1.0, 0.5, 0.3621], ["Si", 0.1667, 0.8333, 0.3621], ["Si", 0.0, 0.0, 0.3621], ["Si", 0.1667, 0.3333, 0.3621], ["Si", 0.3333, 0.6667, 0.3621], ["Si", 0.3333, 0.1667, 0.3621], ["Si", 0.5, 0.5, 0.3621], ["Si", 0.6667, 0.8333, 0.3621], ["Si", 0.5, 1.0, 0.3621], ["Si", 0.6667, 0.3333, 0.3621], ["Si", 0.8333, 0.6667, 0.3621], ["Si", 0.8333, 0.1667, 0.3621], ["C", 0.1667, 0.6667, 0.349], ["C", 0.3333, 0.0, 0.349], ["C", 0.1667, 0.1667, 0.349], ["C", 0.3333, 0.5, 0.349], ["C", 0.5, 0.8333, 0.349], ["C", 0.5, 0.3333, 0.349], ["C", 0.6667, 0.6667, 0.349], ["C", 0.8333, 0.0, 0.349], ["C", 0.6667, 0.1667, 0.349], ["C", 0.8333, 0.5, 0.349], ["C", 0.0, 0.8333, 0.349], ["C", 0.0, 0.3333, 0.349], ["H", 0.1667, 0.6667, 0.3266], ["H", 0.3333, 0.0, 0.3266], ["H", 0.1667, 0.1667, 0.3266], ["H", 0.3333, 0.5, 0.3266], ["H", 0.5, 0.8333, 0.3266], ["H", 0.5, 0.3333, 0.3266], ["H", 0.6667, 0.6667, 0.3266], ["H", 0.8333, 0.0, 0.3266], ["H", 0.6667, 0.1667, 0.3266], ["H", 0.8333, 0.5, 0.3266], ["H", 0.0, 0.8333, 0.3266], ["H", 0.0, 0.3333, 0.3266], ["Si", 0.9985, 0.4976, 0.9974], ["Si", 0.1667, 0.8299, 0.0002], ["Si", 0.998, 0.0031, 0.0018], ["Si", 0.1635, 0.3332, 0.0012], ["Si", 0.3337, 0.6686, 0.9993], ["Si", 0.3247, 0.1637, 0.9997], ["Si", 0.5015, 0.5084, 0.9974], ["Si", 0.6671, 0.8366, 0.001], ["Si", 0.4999, 0.0004, 1.0], ["Si", 0.661, 0.3286, 0.9967], ["Si", 0.8407, 0.6757, 0.9976], ["Si", 0.8328, 0.1692, 0.0021], ["C", 0.166, 0.6642, 0.0126], ["C", 0.3323, 0.9999, 0.0126], ["C", 0.1646, 0.1677, 0.0145], ["C", 0.3333, 0.5011, 0.0122], ["C", 0.4988, 0.8344, 0.0135], ["C", 0.4969, 0.3351, 0.01], ["C", 0.6703, 0.6691, 0.0121], ["C", 0.8313, 0.0011, 0.0144], ["C", 0.6651, 0.1684, 0.0129], ["C", 0.8296, 0.5003, 0.01], ["C", 0.0027, 0.837, 0.013], ["C", 0.999, 0.3351, 0.0142], ["Si", 0.1666, 0.6657, 0.0522], ["Si", 0.333, 0.9997, 0.0524], ["Si", 0.1665, 0.1668, 0.0532], ["Si", 0.3335, 0.5003, 0.0522], ["Si", 0.4995, 0.8335, 0.0527], ["Si", 0.5, 0.3344, 0.0514], ["Si", 0.6676, 0.6665, 0.052], ["Si", 0.8328, 0.0, 0.0533], ["Si", 0.6665, 0.1675, 0.0525], ["Si", 0.8321, 0.4998, 0.0511], ["Si", 0.0003, 0.8336, 0.0526], ["Si", 0.0, 0.3343, 0.0529], ["C", 0.1667, 0.5, 0.0656], ["C", 0.3333, 0.8333, 0.0656], ["C", 0.1667, 1.0, 0.0656], ["C", 0.3333, 0.3333, 0.0656], ["C", 0.5, 0.6667, 0.0656], ["C", 0.5, 0.1667, 0.0656], ["C", 0.6667, 0.5, 0.0656], ["C", 0.8333, 0.8333, 0.0656], ["C", 0.6667, 1.0, 0.0656], ["C", 0.8333, 0.3333, 0.0656], ["C", 0.0, 0.6667, 0.0656], ["C", 0.0, 0.1667, 0.0656], ["Si", 0.1667, 0.5, 0.1052], ["Si", 0.3333, 0.8333, 0.1052], ["Si", 0.1667, 1.0, 0.1052], ["Si", 0.3333, 0.3333, 0.1052], ["Si", 0.5, 0.6667, 0.1052], ["Si", 0.5, 0.1667, 0.1052], ["Si", 0.6667, 0.5, 0.1052], ["Si", 0.8333, 0.8333, 0.1052], ["Si", 0.6667, 1.0, 0.1052], ["Si", 0.8333, 0.3333, 0.1052], ["Si", 0.0, 0.6667, 0.1052], ["Si", 0.0, 0.1667, 0.1052], ["C", 0.1667, 0.6667, 0.1184], ["C", 0.3333, 0.0, 0.1184], ["C", 0.1667, 0.1667, 0.1184], ["C", 0.3333, 0.5, 0.1184], ["C", 0.5, 0.8333, 0.1184], ["C", 0.5, 0.3333, 0.1184], ["C", 0.6667, 0.6667, 0.1184], ["C", 0.8333, 0.0, 0.1184], ["C", 0.6667, 0.1667, 0.1184], ["C", 0.8333, 0.5, 0.1184], ["C", 0.0, 0.8333, 0.1184], ["C", 0.0, 0.3333, 0.1184], ["Si", 0.1667, 0.6667, 0.1578], ["Si", 0.3333, 0.0, 0.1578], ["Si", 0.1667, 0.1667, 0.1578], ["Si", 0.3333, 0.5, 0.1578], ["Si", 0.5, 0.8333, 0.1578], ["Si", 0.5, 0.3333, 0.1578], ["Si", 0.6667, 0.6667, 0.1578], ["Si", 0.8333, 0.0, 0.1578], ["Si", 0.6667, 0.1667, 0.1578], ["Si", 0.8333, 0.5, 0.1578], ["Si", 0.0, 0.8333, 0.1578], ["Si", 0.0, 0.3333, 0.1578], ["C", 1.0, 0.5, 0.1709], ["C", 0.1667, 0.8333, 0.1709], ["C", 0.0, 0.0, 0.1709], ["C", 0.1667, 0.3333, 0.1709], ["C", 0.3333, 0.6667, 0.1709], ["C", 0.3333, 0.1667, 0.1709], ["C", 0.5, 0.5, 0.1709], ["C", 0.6667, 0.8333, 0.1709], ["C", 0.5, 1.0, 0.1709], ["C", 0.6667, 0.3333, 0.1709], ["C", 0.8333, 0.6667, 0.1709], ["C", 0.8333, 0.1667, 0.1709], ["Si", 1.0, 0.5, 0.2104], ["Si", 0.1667, 0.8333, 0.2104], ["Si", 0.0, 0.0, 0.2104], ["Si", 0.1667, 0.3333, 0.2104], ["Si", 0.3333, 0.6667, 0.2104], ["Si", 0.3333, 0.1667, 0.2104], ["Si", 0.5, 0.5, 0.2104], ["Si", 0.6667, 0.8333, 0.2104], ["Si", 0.5, 1.0, 0.2104], ["Si", 0.6667, 0.3333, 0.2104], ["Si", 0.8333, 0.6667, 0.2104], ["Si", 0.8333, 0.1667, 0.2104], ["C", 0.1667, 0.6667, 0.2236], ["C", 0.3333, 0.0, 0.2236], ["C", 0.1667, 0.1667, 0.2236], ["C", 0.3333, 0.5, 0.2236], ["C", 0.5, 0.8333, 0.2236], ["C", 0.5, 0.3333, 0.2236], ["C", 0.6667, 0.6667, 0.2236], ["C", 0.8333, 0.0, 0.2236], ["C", 0.6667, 0.1667, 0.2236], ["C", 0.8333, 0.5, 0.2236], ["C", 0.0, 0.8333, 0.2236], ["C", 0.0, 0.3333, 0.2236], ["H", 0.1667, 0.6667, 0.246], ["H", 0.3333, 0.0, 0.246], ["H", 0.1667, 0.1667, 0.246], ["H", 0.3333, 0.5, 0.246], ["H", 0.5, 0.8333, 0.246], ["H", 0.5, 0.3333, 0.246], ["H", 0.6667, 0.6667, 0.246], ["H", 0.8333, 0.0, 0.246], ["H", 0.6667, 0.1667, 0.246], ["H", 0.8333, 0.5, 0.246], ["H", 0.0, 0.8333, 0.246], ["H", 0.0, 0.3333, 0.246], ["O", 0.5009, 0.732, 0.8132], ["Ca", 0.373, 0.9496, 0.6792], ["O", 0.9436, 0.3282, 0.6721], ["Ca", 0.0173, 0.3731, 0.8468], ["O", 0.2408, 0.1252, 0.848], ["O", 0.9985, 0.0797, 0.6844], ["O", 0.0969, 0.2379, 0.8733], ["O", 0.292, 0.5049, 0.6468], ["O", 0.8787, 0.5288, 0.698], ["O", 0.5192, 0.7408, 0.9197], ["O", 0.3669, 0.6764, 0.6052], ["O", 0.9844, 0.662, 0.9199], ["O", 0.6019, 0.5599, 0.794], ["O", 0.8904, 0.691, 0.8687], ["Si", 0.9934, 0.9421, 0.6706], ["O", 0.5963, 0.1355, 0.7559], ["O", 0.7136, 0.6421, 0.7428], ["Si", 0.1858, 0.0944, 0.6268], ["O", 0.4524, 0.4628, 0.6066], ["Ca", 0.1384, 0.1751, 0.7808], ["O", 0.6562, 0.8313, 0.967], ["O", 0.5411, 0.9824, 0.7088], ["O", 0.412, 0.1027, 0.9248], ["O", 0.1635, 0.7696, 0.7826], ["O", 0.246, 0.2176, 0.9158], ["Si", 0.0293, 0.7967, 0.7876], ["Si", 0.5925, 0.6486, 0.8203], ["O", 0.4284, 0.0487, 0.8267], ["O", 0.4684, 0.1866, 0.71], ["Si", 0.5724, 0.6906, 0.679], ["O", 0.7965, 0.157, 0.6071], ["O", 0.5039, 0.0078, 0.9659], ["Ca", 0.7517, 0.0575, 0.6817], ["O", 0.5081, 0.5464, 0.9634], ["O", 0.6152, 0.1112, 0.6526], ["O", 0.5099, 0.0082, 0.6044], ["Si", 0.559, 0.1391, 0.9428], ["O", 0.9627, 0.9652, 0.8589], ["O", 0.7573, 0.7573, 0.83], ["Si", 0.8944, 0.3821, 0.6988], ["O", 0.1602, 0.7493, 0.8769], ["O", 0.8748, 0.8802, 0.6459], ["O", 0.7415, 0.2537, 0.7102], ["O", 0.9885, 0.0219, 0.9675], ["O", 0.5379, 0.2901, 0.842], ["O", 0.4858, 0.7653, 0.6606], ["Si", 0.3795, 0.1809, 0.8269], ["Ca", 0.1451, 0.3251, 0.6856], ["Ca", 0.1859, 0.6319, 0.7513], ["O", 0.8811, 0.6379, 0.7839], ["O", 0.0238, 0.538, 0.6083], ["Ca", 0.2909, 0.6791, 0.9062], ["O", 0.048, 0.1863, 0.822], ["O", 0.4338, 0.7788, 0.865], ["O", 0.7004, 0.8264, 0.6947], ["O", 0.1388, 0.3066, 0.9672], ["O", 0.0439, 0.0357, 0.6064], ["O", 0.9403, 0.4745, 0.8809], ["Si", 0.5748, 0.134, 0.7222], ["O", 0.8768, 0.7147, 0.9635], ["Si", 0.3562, 0.6761, 0.639], ["O", 0.1575, 0.8107, 0.966], ["Si", 0.994, 0.3073, 0.7504], ["Si", 0.011, 0.6898, 0.6882], ["O", 0.0322, 0.8273, 0.8221], ["Si", 0.0897, 0.684, 0.6278], ["O", 0.1121, 0.9416, 0.9284], ["O", 0.6682, 0.3992, 0.7632], ["O", 0.6729, 0.1469, 0.9205], ["O", 0.168, 0.3462, 0.6032], ["O", 0.4666, 0.5424, 0.6949], ["O", 0.6965, 0.243, 0.8071], ["Si", 0.5141, 0.698, 0.9515], ["Ca", 0.2494, 0.8117, 0.8341], ["O", 0.639, 0.293, 0.9622], ["Si", 0.3974, 0.6536, 0.8423], ["Ca", 0.8591, 0.8886, 0.7336], ["Si", 0.9896, 0.1659, 0.956], ["O", 0.678, 0.8176, 0.6072], ["O", 0.2471, 0.2515, 0.6434], ["Si", 0.1443, 0.2825, 0.906], ["O", 0.635, 0.6406, 0.6511], ["O", 0.4806, 0.5564, 0.8459], ["Ca", 0.6325, 0.9646, 0.8894], ["O", 0.1506, 0.9869, 0.6535], ["O", 0.6868, 0.1349, 0.8566], ["Si", 0.9092, 0.8072, 0.8455], ["O", 0.9958, 0.4881, 0.9644], ["O", 0.9715, 0.8199, 0.694], ["O", 0.8476, 0.1687, 0.9677], ["O", 0.1639, 0.7345, 0.7017], ["Si", 0.262, 0.0973, 0.9338], ["O", 0.3203, 0.1377, 0.6056], ["O", 0.9505, 0.1453, 0.7422], ["Si", 0.7053, 0.2749, 0.7744], ["Si", 0.6463, 0.1469, 0.6207], ["Si", 0.3024, 0.3969, 0.6244], ["Si", 0.7496, 0.7485, 0.6285], ["Si", 0.0269, 0.7825, 0.9445], ["O", 0.8163, 0.6736, 0.6074], ["Si", 0.0889, 0.1265, 0.849], ["O", 0.0254, 0.4145, 0.7215], ["O", 0.1499, 0.4005, 0.7645], ["O", 0.1883, 0.4461, 0.9082], ["Si", 0.9952, 0.644, 0.8854], ["O", 0.0194, 0.9179, 0.7692], ["O", 0.2407, 0.728, 0.6446], ["Ca", 0.8876, 0.3724, 0.9258], ["O", 0.2959, 0.1478, 0.9662], ["O", 0.8733, 0.3318, 0.7664], ["O", 0.9854, 0.1826, 0.9226], ["O", 0.9902, 0.6749, 0.6536], ["Ca", 0.5813, 0.4367, 0.7163], ["O", 0.2278, 0.5736, 0.8349], ["O", 0.6544, 0.2954, 0.6071], ["O", 0.3603, 0.6798, 0.9651], ["Si", 0.7196, 0.5687, 0.7716], ["O", 0.3447, 0.2159, 0.797], ["O", 0.1435, 0.8194, 0.6059], ["Si", 0.6, 0.1769, 0.8359]]}, "structure_after_r2scan": {"lattice_angstrom": [[9.228, 5.328, 0.0], [-9.228, 5.328, 0.0], [0.0, 0.0, 47.862]], "sites_fractional": [["Si", 0.0037, 0.5044, 0.5739], ["Si", 0.1634, 0.8297, 0.5719], ["Si", 0.008, 0.0066, 0.5727], ["Si", 0.1654, 0.3351, 0.57], ["Si", 0.3411, 0.6686, 0.5717], ["Si", 0.3327, 0.1605, 0.5716], ["Si", 0.4914, 0.4909, 0.5726], ["Si", 0.6695, 0.8315, 0.5734], ["Si", 0.501, 0.9992, 0.5712], ["Si", 0.6659, 0.3276, 0.5734], ["Si", 0.8295, 0.6676, 0.5736], ["Si", 0.8286, 0.1647, 0.5731], ["C", 0.1705, 0.6666, 0.5597], ["C", 0.3313, 0.9948, 0.559], ["C", 0.1704, 0.1695, 0.5584], ["C", 0.3333, 0.5002, 0.5581], ["C", 0.5051, 0.8346, 0.5593], ["C", 0.5002, 0.3296, 0.5602], ["C", 0.6612, 0.661, 0.5602], ["C", 0.8364, 0.0006, 0.5608], ["C", 0.6663, 0.1657, 0.558], ["C", 0.8334, 0.5007, 0.5616], ["C", 0.998, 0.8336, 0.5599], ["C", 0.9963, 0.3335, 0.5603], ["Si", 0.1675, 0.6665, 0.5201], ["Si", 0.3328, 0.9988, 0.5197], ["Si", 0.1674, 0.167, 0.5194], ["Si", 0.3338, 0.5004, 0.5194], ["Si", 0.5014, 0.8337, 0.5199], ["Si", 0.5002, 0.3326, 0.5202], ["Si", 0.6652, 0.6652, 0.5204], ["Si", 0.8338, 0.0001, 0.5205], ["Si", 0.6668, 0.1667, 0.5195], ["Si", 0.8332, 0.4999, 0.5208], ["Si", 0.9992, 0.8334, 0.5202], ["Si", 0.9985, 0.3335, 0.5203], ["C", 0.1667, 0.5, 0.5069], ["C", 0.3333, 0.8333, 0.5069], ["C", 0.1667, 1.0, 0.5069], ["C", 0.3333, 0.3333, 0.5069], ["C", 0.5, 0.6667, 0.5069], ["C", 0.5, 0.1667, 0.5069], ["C", 0.6667, 0.5, 0.5069], ["C", 0.8333, 0.8333, 0.5069], ["C", 0.6667, 1.0, 0.5069], ["C", 0.8333, 0.3333, 0.5069], ["C", 0.0, 0.6667, 0.5069], ["C", 0.0, 0.1667, 0.5069], ["Si", 0.1667, 0.5, 0.4674], ["Si", 0.3333, 0.8333, 0.4674], ["Si", 0.1667, 1.0, 0.4674], ["Si", 0.3333, 0.3333, 0.4674], ["Si", 0.5, 0.6667, 0.4674], ["Si", 0.5, 0.1667, 0.4674], ["Si", 0.6667, 0.5, 0.4674], ["Si", 0.8333, 0.8333, 0.4674], ["Si", 0.6667, 1.0, 0.4674], ["Si", 0.8333, 0.3333, 0.4674], ["Si", 0.0, 0.6667, 0.4674], ["Si", 0.0, 0.1667, 0.4674], ["C", 0.1667, 0.6667, 0.4542], ["C", 0.3333, 0.0, 0.4542], ["C", 0.1667, 0.1667, 0.4542], ["C", 0.3333, 0.5, 0.4542], ["C", 0.5, 0.8333, 0.4542], ["C", 0.5, 0.3333, 0.4542], ["C", 0.6667, 0.6667, 0.4542], ["C", 0.8333, 0.0, 0.4542], ["C", 0.6667, 0.1667, 0.4542], ["C", 0.8333, 0.5, 0.4542], ["C", 0.0, 0.8333, 0.4542], ["C", 0.0, 0.3333, 0.4542], ["Si", 0.1667, 0.6667, 0.4147], ["Si", 0.3333, 0.0, 0.4147], ["Si", 0.1667, 0.1667, 0.4147], ["Si", 0.3333, 0.5, 0.4147], ["Si", 0.5, 0.8333, 0.4147], ["Si", 0.5, 0.3333, 0.4147], ["Si", 0.6667, 0.6667, 0.4147], ["Si", 0.8333, 0.0, 0.4147], ["Si", 0.6667, 0.1667, 0.4147], ["Si", 0.8333, 0.5, 0.4147], ["Si", 0.0, 0.8333, 0.4147], ["Si", 0.0, 0.3333, 0.4147], ["C", 1.0, 0.5, 0.4017], ["C", 0.1667, 0.8333, 0.4017], ["C", 0.0, 0.0, 0.4017], ["C", 0.1667, 0.3333, 0.4017], ["C", 0.3333, 0.6667, 0.4017], ["C", 0.3333, 0.1667, 0.4017], ["C", 0.5, 0.5, 0.4017], ["C", 0.6667, 0.8333, 0.4017], ["C", 0.5, 1.0, 0.4017], ["C", 0.6667, 0.3333, 0.4017], ["C", 0.8333, 0.6667, 0.4017], ["C", 0.8333, 0.1667, 0.4017], ["Si", 1.0, 0.5, 0.3621], ["Si", 0.1667, 0.8333, 0.3621], ["Si", 0.0, 0.0, 0.3621], ["Si", 0.1667, 0.3333, 0.3621], ["Si", 0.3333, 0.6667, 0.3621], ["Si", 0.3333, 0.1667, 0.3621], ["Si", 0.5, 0.5, 0.3621], ["Si", 0.6667, 0.8333, 0.3621], ["Si", 0.5, 1.0, 0.3621], ["Si", 0.6667, 0.3333, 0.3621], ["Si", 0.8333, 0.6667, 0.3621], ["Si", 0.8333, 0.1667, 0.3621], ["C", 0.1667, 0.6667, 0.349], ["C", 0.3333, 0.0, 0.349], ["C", 0.1667, 0.1667, 0.349], ["C", 0.3333, 0.5, 0.349], ["C", 0.5, 0.8333, 0.349], ["C", 0.5, 0.3333, 0.349], ["C", 0.6667, 0.6667, 0.349], ["C", 0.8333, 0.0, 0.349], ["C", 0.6667, 0.1667, 0.349], ["C", 0.8333, 0.5, 0.349], ["C", 0.0, 0.8333, 0.349], ["C", 0.0, 0.3333, 0.349], ["H", 0.1667, 0.6667, 0.3266], ["H", 0.3333, 0.0, 0.3266], ["H", 0.1667, 0.1667, 0.3266], ["H", 0.3333, 0.5, 0.3266], ["H", 0.5, 0.8333, 0.3266], ["H", 0.5, 0.3333, 0.3266], ["H", 0.6667, 0.6667, 0.3266], ["H", 0.8333, 0.0, 0.3266], ["H", 0.6667, 0.1667, 0.3266], ["H", 0.8333, 0.5, 0.3266], ["H", 0.0, 0.8333, 0.3266], ["H", 0.0, 0.3333, 0.3266], ["Si", 0.9983, 0.4968, 0.9979], ["Si", 0.1662, 0.8292, 0.0006], ["Si", 0.9979, 0.0025, 0.002], ["Si", 0.1633, 0.3321, 0.0015], ["Si", 0.334, 0.6681, 0.9996], ["Si", 0.3245, 0.1624, 0.9999], ["Si", 0.5014, 0.5074, 0.9978], ["Si", 0.6669, 0.8357, 0.0014], ["Si", 0.4996, 0.9995, 0.0005], ["Si", 0.661, 0.3273, 0.9971], ["Si", 0.8398, 0.6746, 0.9981], ["Si", 0.8329, 0.1683, 0.0023], ["C", 0.1661, 0.6638, 0.0127], ["C", 0.3322, 0.9991, 0.0128], ["C", 0.165, 0.167, 0.0146], ["C", 0.3329, 0.5002, 0.0123], ["C", 0.4988, 0.834, 0.0138], ["C", 0.4969, 0.3341, 0.01], ["C", 0.67, 0.6683, 0.0124], ["C", 0.8311, 0.0002, 0.0145], ["C", 0.6653, 0.1676, 0.0131], ["C", 0.8293, 0.4995, 0.0102], ["C", 0.0025, 0.8366, 0.0133], ["C", 0.9989, 0.3345, 0.0144], ["Si", 0.1667, 0.6655, 0.0522], ["Si", 0.3328, 0.9994, 0.0524], ["Si", 0.1664, 0.1666, 0.0532], ["Si", 0.3332, 0.4999, 0.0522], ["Si", 0.4994, 0.8335, 0.0528], ["Si", 0.4998, 0.3342, 0.0514], ["Si", 0.6676, 0.6663, 0.0521], ["Si", 0.8327, 0.9997, 0.0533], ["Si", 0.6666, 0.1673, 0.0526], ["Si", 0.8319, 0.4995, 0.0512], ["Si", 0.0003, 0.8338, 0.0526], ["Si", 1.0, 0.3341, 0.0529], ["C", 0.1667, 0.5, 0.0656], ["C", 0.3333, 0.8333, 0.0656], ["C", 0.1667, 1.0, 0.0656], ["C", 0.3333, 0.3333, 0.0656], ["C", 0.5, 0.6667, 0.0656], ["C", 0.5, 0.1667, 0.0656], ["C", 0.6667, 0.5, 0.0656], ["C", 0.8333, 0.8333, 0.0656], ["C", 0.6667, 1.0, 0.0656], ["C", 0.8333, 0.3333, 0.0656], ["C", 0.0, 0.6667, 0.0656], ["C", 0.0, 0.1667, 0.0656], ["Si", 0.1667, 0.5, 0.1052], ["Si", 0.3333, 0.8333, 0.1052], ["Si", 0.1667, 1.0, 0.1052], ["Si", 0.3333, 0.3333, 0.1052], ["Si", 0.5, 0.6667, 0.1052], ["Si", 0.5, 0.1667, 0.1052], ["Si", 0.6667, 0.5, 0.1052], ["Si", 0.8333, 0.8333, 0.1052], ["Si", 0.6667, 1.0, 0.1052], ["Si", 0.8333, 0.3333, 0.1052], ["Si", 0.0, 0.6667, 0.1052], ["Si", 0.0, 0.1667, 0.1052], ["C", 0.1667, 0.6667, 0.1184], ["C", 0.3333, 0.0, 0.1184], ["C", 0.1667, 0.1667, 0.1184], ["C", 0.3333, 0.5, 0.1184], ["C", 0.5, 0.8333, 0.1184], ["C", 0.5, 0.3333, 0.1184], ["C", 0.6667, 0.6667, 0.1184], ["C", 0.8333, 0.0, 0.1184], ["C", 0.6667, 0.1667, 0.1184], ["C", 0.8333, 0.5, 0.1184], ["C", 0.0, 0.8333, 0.1184], ["C", 0.0, 0.3333, 0.1184], ["Si", 0.1667, 0.6667, 0.1578], ["Si", 0.3333, 0.0, 0.1578], ["Si", 0.1667, 0.1667, 0.1578], ["Si", 0.3333, 0.5, 0.1578], ["Si", 0.5, 0.8333, 0.1578], ["Si", 0.5, 0.3333, 0.1578], ["Si", 0.6667, 0.6667, 0.1578], ["Si", 0.8333, 0.0, 0.1578], ["Si", 0.6667, 0.1667, 0.1578], ["Si", 0.8333, 0.5, 0.1578], ["Si", 0.0, 0.8333, 0.1578], ["Si", 0.0, 0.3333, 0.1578], ["C", 1.0, 0.5, 0.1709], ["C", 0.1667, 0.8333, 0.1709], ["C", 0.0, 0.0, 0.1709], ["C", 0.1667, 0.3333, 0.1709], ["C", 0.3333, 0.6667, 0.1709], ["C", 0.3333, 0.1667, 0.1709], ["C", 0.5, 0.5, 0.1709], ["C", 0.6667, 0.8333, 0.1709], ["C", 0.5, 1.0, 0.1709], ["C", 0.6667, 0.3333, 0.1709], ["C", 0.8333, 0.6667, 0.1709], ["C", 0.8333, 0.1667, 0.1709], ["Si", 1.0, 0.5, 0.2104], ["Si", 0.1667, 0.8333, 0.2104], ["Si", 0.0, 0.0, 0.2104], ["Si", 0.1667, 0.3333, 0.2104], ["Si", 0.3333, 0.6667, 0.2104], ["Si", 0.3333, 0.1667, 0.2104], ["Si", 0.5, 0.5, 0.2104], ["Si", 0.6667, 0.8333, 0.2104], ["Si", 0.5, 1.0, 0.2104], ["Si", 0.6667, 0.3333, 0.2104], ["Si", 0.8333, 0.6667, 0.2104], ["Si", 0.8333, 0.1667, 0.2104], ["C", 0.1667, 0.6667, 0.2236], ["C", 0.3333, 0.0, 0.2236], ["C", 0.1667, 0.1667, 0.2236], ["C", 0.3333, 0.5, 0.2236], ["C", 0.5, 0.8333, 0.2236], ["C", 0.5, 0.3333, 0.2236], ["C", 0.6667, 0.6667, 0.2236], ["C", 0.8333, 0.0, 0.2236], ["C", 0.6667, 0.1667, 0.2236], ["C", 0.8333, 0.5, 0.2236], ["C", 0.0, 0.8333, 0.2236], ["C", 0.0, 0.3333, 0.2236], ["H", 0.1667, 0.6667, 0.246], ["H", 0.3333, 0.0, 0.246], ["H", 0.1667, 0.1667, 0.246], ["H", 0.3333, 0.5, 0.246], ["H", 0.5, 0.8333, 0.246], ["H", 0.5, 0.3333, 0.246], ["H", 0.6667, 0.6667, 0.246], ["H", 0.8333, 0.0, 0.246], ["H", 0.6667, 0.1667, 0.246], ["H", 0.8333, 0.5, 0.246], ["H", 0.0, 0.8333, 0.246], ["H", 0.0, 0.3333, 0.246], ["O", 0.4981, 0.7215, 0.8108], ["Ca", 0.3938, 0.9443, 0.678], ["O", 0.9734, 0.3385, 0.6738], ["Ca", 0.9942, 0.352, 0.8457], ["O", 0.2514, 0.1281, 0.851], ["O", 0.0102, 0.0785, 0.6874], ["O", 0.1028, 0.2447, 0.8738], ["O", 0.3021, 0.5037, 0.6477], ["O", 0.9116, 0.5375, 0.7006], ["O", 0.5213, 0.7425, 0.92], ["O", 0.3728, 0.6739, 0.6054], ["O", 0.9774, 0.6555, 0.9207], ["O", 0.6219, 0.5618, 0.7961], ["O", 0.8909, 0.6898, 0.8697], ["Si", 0.9975, 0.942, 0.6713], ["O", 0.6212, 0.142, 0.757], ["O", 0.7385, 0.6542, 0.7455], ["Si", 0.185, 0.0917, 0.6267], ["O", 0.4548, 0.4598, 0.6068], ["Ca", 0.1485, 0.1646, 0.7824], ["O", 0.6564, 0.8301, 0.9674], ["O", 0.5627, 0.9999, 0.7087], ["O", 0.4109, 0.0983, 0.9252], ["O", 0.1835, 0.7754, 0.7913], ["O", 0.2455, 0.2143, 0.9164], ["Si", 0.0451, 0.7979, 0.7907], ["Si", 0.5994, 0.6486, 0.8208], ["O", 0.4443, 0.0591, 0.8294], ["O", 0.5067, 0.2197, 0.713], ["Si", 0.5803, 0.6975, 0.6796], ["O", 0.8012, 0.159, 0.607], ["O", 0.5035, 0.0056, 0.9663], ["Ca", 0.7712, 0.0693, 0.6814], ["O", 0.5093, 0.5462, 0.9638], ["O", 0.6294, 0.1186, 0.6528], ["O", 0.5134, 0.0107, 0.6051], ["Si", 0.5581, 0.1356, 0.9433], ["O", 0.9705, 0.9682, 0.8626], ["O", 0.7563, 0.7673, 0.8331], ["Si", 0.9273, 0.3907, 0.7011], ["O", 0.1611, 0.7469, 0.8797], ["O", 0.8763, 0.8893, 0.6469], ["O", 0.7732, 0.2617, 0.7121], ["O", 0.9881, 0.0215, 0.9677], ["O", 0.5532, 0.2987, 0.8452], ["O", 0.4861, 0.7656, 0.6614], ["Si", 0.3934, 0.1908, 0.8302], ["Ca", 0.1695, 0.3291, 0.6873], ["Ca", 0.2657, 0.6267, 0.7812], ["O", 0.8982, 0.6388, 0.7879], ["O", 0.0221, 0.5332, 0.6082], ["Ca", 0.2915, 0.6769, 0.9082], ["O", 0.0506, 0.1773, 0.8234], ["O", 0.433, 0.7778, 0.8637], ["O", 0.707, 0.8329, 0.6956], ["O", 0.1379, 0.305, 0.9675], ["O", 0.0431, 0.0339, 0.6066], ["O", 0.9432, 0.4715, 0.8814], ["Si", 0.6017, 0.1504, 0.7229], ["O", 0.8756, 0.7137, 0.9641], ["Si", 0.3596, 0.6724, 0.6391], ["O", 0.155, 0.8079, 0.9665], ["Si", 0.0192, 0.3127, 0.7532], ["Si", 0.0278, 0.6976, 0.6871], ["O", 0.0362, 0.8381, 0.8246], ["Si", 0.0901, 0.6792, 0.6275], ["O", 0.1106, 0.9376, 0.9288], ["O", 0.6933, 0.4072, 0.7644], ["O", 0.6713, 0.1414, 0.9209], ["O", 0.1699, 0.3472, 0.6038], ["O", 0.4816, 0.5491, 0.6961], ["O", 0.7127, 0.2551, 0.8086], ["Si", 0.5157, 0.6971, 0.9518], ["Ca", 0.257, 0.8305, 0.8386], ["O", 0.639, 0.2898, 0.9624], ["Si", 0.3973, 0.6526, 0.8411], ["Ca", 0.8805, 0.8977, 0.7342], ["Si", 0.9898, 0.1653, 0.9561], ["O", 0.6814, 0.8231, 0.6076], ["O", 0.2479, 0.2487, 0.6435], ["Si", 0.1476, 0.2838, 0.9067], ["O", 0.6424, 0.6483, 0.6516], ["O", 0.4827, 0.5592, 0.8461], ["Ca", 0.6369, 0.9642, 0.8898], ["O", 0.1502, 0.9847, 0.6534], ["O", 0.7084, 0.1477, 0.8573], ["Si", 0.9112, 0.8121, 0.8475], ["O", 0.9951, 0.4873, 0.9649], ["O", 0.9692, 0.8133, 0.6936], ["O", 0.8481, 0.1683, 0.9678], ["O", 0.1891, 0.7651, 0.6966], ["Si", 0.2609, 0.0932, 0.9341], ["O", 0.3202, 0.1361, 0.6058], ["O", 0.9746, 0.1476, 0.747], ["Si", 0.7284, 0.282, 0.7753], ["Si", 0.6528, 0.1505, 0.6206], ["Si", 0.305, 0.3945, 0.6245], ["Si", 0.7554, 0.7566, 0.6287], ["Si", 0.0244, 0.7788, 0.945], ["O", 0.8204, 0.6797, 0.608], ["Si", 0.0968, 0.1268, 0.8509], ["O", 0.053, 0.4097, 0.7238], ["O", 0.1686, 0.3943, 0.7703], ["O", 0.1969, 0.4475, 0.9108], ["Si", 0.9937, 0.6398, 0.8863], ["O", 0.0386, 0.9153, 0.7708], ["O", 0.2404, 0.7191, 0.6438], ["Ca", 0.8834, 0.3702, 0.927], ["O", 0.2939, 0.143, 0.9665], ["O", 0.8978, 0.3362, 0.7696], ["O", 0.9868, 0.1835, 0.9227], ["O", 0.9893, 0.669, 0.6531], ["Ca", 0.6214, 0.4621, 0.7147], ["O", 0.2308, 0.5759, 0.8309], ["O", 0.658, 0.2978, 0.6073], ["O", 0.3624, 0.6798, 0.9653], ["Si", 0.7416, 0.5739, 0.7733], ["O", 0.3587, 0.2285, 0.8008], ["O", 0.1443, 0.8167, 0.6061], ["Si", 0.616, 0.188, 0.8372]]}, "definitions": "The barrier for holes is the channel's valence edge less the insulator's, and that for electrons is the insulator's conduction edge less the channel's. By our own rule, the glass's valence edge passes over one filled level for every 20 anions, which in oxides usually puts it 0.2 to 0.7 eV under the highest, and with nitrogen can put it further. Its conduction edge passes over up to as many empty levels that are spread over fewer than ten atoms.", "run_times": ["r²SCAN and HSE06 on the channel's crystal (8 atoms): 8 s on 16 vCPUs (Intel Xeon).", "melt, quench and vibrations of the glass with PET-MAD, 6 runs (116 atoms): 2,373 to 3,043 s each on 4 vCPUs (AMD EPYC).", "r²SCAN relaxation of the glass in the DFT code, 6 runs (116 atoms): 282 to 1,093 s each on 16 vCPUs (AMD EPYC, Intel Xeon).", "levels of the glass in the DFT code, once with HSE06 and twice with dielectric-dependent PBE0, 6 runs (116 atoms): 269 to 482 s each on 16 vCPUs (AMD EPYC, Intel Xeon).", "melt and quench of the insulator on the channel with PET-MAD, 10 runs (288 atoms): 1,210 to 2,579 s each on 16 vCPUs (AMD EPYC).", "r²SCAN relaxation of the stack in the DFT code, 10 runs (384 atoms): 180 to 363 s each on 16 vCPUs (AMD EPYC, Intel Xeon)."]}